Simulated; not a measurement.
{"material": "amorphous In₃₂Zn₂₉Sn₂₈Zr₁₁ oxide", "family": "amorphous oxide semiconductors", "design": {"base": "In", "second": "Sn", "second_percent": 28, "third": "Zn", "third_percent": 29, "fourth": "Zr", "fourth_percent": 11}, "nominal_atomic_percent": {"In": 12.55, "O": 60.78, "Sn": 10.98, "Zn": 11.37, "Zr": 4.31}, "method": "One cell of this glass, which learned potentials quenched from the melt and DFT then relaxed. One cell's values scatter about the glass's. Springs kept the hot anions from pairing. So fast a quench leaves more disorder than a real glass has, and the composition may really crystallise or unmix. VASP then calculated the cells in r²SCAN+rVV10 at one k-point, without spin. A cell counts as relaxed if no force is over 0.15 eV/Å. A learned potential proposes how the ions follow a strain or a field, and directions in which it slides are pinned. That can leave one cell's modulus a fifth too high. The moduli are Voigt's averages, an upper bound. Neighbours are counted within 1.32 times the cation's usual distance to its three nearest anions, and their means are over the cations. The mean bond length averages each kind of bond's median. The formation energy is from the elements' crystals and molecules, whose runs had their own cutoff and k-meshes, with no correction. The electrons' responses are plain r²SCAN's. ε∞ is from our DFT code, by perturbation theory on a 3×3×3 mesh, with the cells as VASP had relaxed them. The ions' part of κ is VASP's, with Born charges from a finite field at one k-point. The spectrum is VASP's, of independent electrons on a 3×3×3 mesh, with the empty bands raised by HSE06's shift. Tauc's line is fitted where α is 30,000 to 200,000 per cm, and no gap is given where it ends well below the cells' lowest transitions. The index is at 633 nm, from our DFT code's ε∞, with that spectrum's dispersion.", "check_against_measurements": {"summary": "Against measurements on dense films and bulk glasses of oxides and oxynitrides, this method's mean error, and its root-mean-square error in a change, were: density 1% low and 5% (45 cases); Young's modulus 18% low and 21% (29 cases); index 1% high and 3% (34 cases); dielectric constant κ 3% low and 37% (76 cases); Tauc gap 13% low and 23% (31 cases, and 1 with no value). Over amorphous materials of all sorts, they were 1% high and 2% for 50 bond lengths, and 1% high and 13% for 53 coordination numbers. No formation energy or thermal conductivity was compared. Those cases had ε∞ from VASP's finite field at one k-point, so the index and κ with our DFT code's ε∞ haven't been compared with measurements.", "properties": {"density": {"bar": "met", "least_change_taken_as_resolved": "12%"}, "Young's modulus": {"bar": "missed, with an error in a change of 21% (23% among films), against a bar of 11% and 64% for predicting no change", "least_change_taken_as_resolved": "26%"}, "refractive index": {"bar": "missed, with an error in a change of 4.1% among films, against a bar of 3.5% and 19% for predicting no change", "least_change_taken_as_resolved": "7%"}, "dielectric constant κ": {"bar": "missed, with an error in a change of 37% (45% among films), against a bar of 15% and 90% for predicting no change", "least_change_taken_as_resolved": "57%"}, "mean bond length": {"bar": "missed, with an error in a change of 2.7% among films, against a bar of 2% and 22% for predicting no change", "least_change_taken_as_resolved": "4%"}, "mean coordination number": {"bar": "missed, with an error in a change of 13% (15% among films), against a bar of 10% and 69% for predicting no change", "least_change_taken_as_resolved": "17%"}}}, "atoms_in_the_cell": {"In": 12, "O": 59, "Sn": 11, "Zn": 11, "Zr": 4}, "density_g_per_cm3": 6.351, "youngs_modulus_gpa": 129.281, "mean_coordination": 5.605, "mean_bond_length_angstrom": 2.097, "formation_energy_ev_per_atom": -1.965, "static_dielectric_constant": 16.637, "refractive_index": 2.123, "bulk_modulus_gpa": 123.905, "shear_modulus_gpa": 48.745, "electronic_dielectric_constant": 4.307, "hse06_gap_between_levels_at_gamma_ev": 2.484, "failures": [], "structure_from_the_learned_potential": {"cubic_cell_side_angstrom": 10.73, "positions_angstrom": {"In": [[6.739, 6.592, 2.559], [9.614, 6.987, 5.028], [6.987, 1.305, 6.149], [3.613, 2.045, 6.796], [3.129, 2.736, 9.906], [1.587, 8.405, 5.456], [0.275, 2.698, 1.347], [8.646, 2.564, 9.009], [3.09, 0.164, 1.367], [8.688, 8.742, 10.44], [5.831, 4.356, 8.445], [0.603, 5.327, 10.149]], "O": [[4.682, 9.582, 1.927], [8.704, 10.312, 2.645], [2.647, 3.941, 7.916], [5.109, 2.462, 5.344], [10.242, 1.309, 7.905], [8.362, 7.271, 1.413], [1.254, 3.74, 3.022], [3.94, 10.711, 6.92], [4.516, 1.452, 0.251], [6.05, 10.587, 4.824], [7.445, 3.26, 7.229], [7.66, 4.543, 9.389], [9.15, 2.439, 2.316], [6.46, 1.724, 2.375], [0.368, 0.761, 3.1], [5.102, 6.517, 3.959], [2.472, 9.929, 10.232], [2.787, 6.408, 1.478], [10.459, 3.902, 6.299], [1.134, 6.27, 5.724], [4.746, 4.189, 10.499], [7.115, 7.458, 9.83], [5.969, 8.234, 6.65], [4.485, 3.916, 2.628], [9.594, 1.373, 10.619], [1.78, 2.458, 5.761], [9.532, 9.705, 8.834], [3.284, 1.135, 3.219], [8.691, 10.573, 5.518], [10.287, 8.182, 6.579], [10.457, 9.547, 0.546], [8.238, 6.052, 6.432], [7.315, 0.768, 8.149], [5.196, 5.27, 6.545], [9.677, 5.035, 4.16], [3.074, 4.827, 5.228], [5.244, 7.184, 1.227], [2.093, 1.459, 8.548], [6.906, 4.825, 4.464], [1.611, 6.375, 8.673], [7.656, 7.68, 4.231], [4.916, 2.358, 8.458], [1.524, 1.319, 0.483], [5.043, 9.576, 9.279], [1.887, 3.954, 0.345], [3.409, 8.578, 4.486], [7.14, 10.282, 0.161], [4.522, 6.231, 8.816], [9.861, 6.868, 9.805], [2.015, 9.206, 2.201], [7.147, 4.745, 1.535], [3.085, 8.014, 7.12], [0.982, 10.407, 5.634], [1.114, 9.573, 8.179], [9.848, 4.718, 0.847], [8.296, 2.366, 4.894], [10.516, 3.679, 9.079], [7.044, 2.216, 10.564], [0.07, 8.185, 3.833]], "Sn": [[1.079, 4.424, 4.846], [8.484, 4.143, 5.725], [6.462, 6.657, 5.607], [4.899, 4.342, 4.564], [0.833, 2.823, 7.621], [3.117, 9.625, 8.388], [8.286, 5.849, 10.682], [5.896, 0.762, 9.526], [8.09, 1.022, 1.281], [0.063, 9.604, 2.481], [5.758, 3.195, 1.192]], "Zn": [[4.112, 6.091, 0.014], [1.835, 0.925, 4.409], [9.454, 1.201, 3.998], [0.165, 7.699, 8.354], [5.099, 1.013, 3.613], [7.608, 9.635, 4.162], [5.822, 7.774, 8.486], [8.863, 4.339, 2.544], [2.703, 4.582, 2.05], [4.703, 9.391, 5.668], [5.723, 8.882, 0.418]], "Zr": [[10.078, 10.217, 6.893], [0.509, 0.098, 9.784], [3.618, 7.969, 2.571], [3.003, 5.933, 7.257]]}}, "structure_relaxed_by_dft": {"cubic_cell_side_angstrom": 10.72, "positions_angstrom": {"In": [[6.721, 6.581, 2.554], [9.593, 6.982, 5.022], [6.975, 1.299, 6.138], [3.618, 2.047, 6.78], [3.124, 2.725, 9.903], [1.577, 8.398, 5.461], [0.284, 2.693, 1.356], [8.643, 2.579, 8.996], [3.098, 0.158, 1.362], [8.677, 8.731, 10.439], [5.82, 4.354, 8.441], [0.615, 5.331, 10.154]], "O": [[4.699, 9.569, 1.946], [8.699, 10.3, 2.637], [2.647, 3.94, 7.907], [5.113, 2.457, 5.33], [10.225, 1.312, 7.896], [8.354, 7.266, 1.426], [1.249, 3.737, 3.024], [3.94, 10.709, 6.909], [4.52, 1.448, 0.252], [6.042, 10.571, 4.817], [7.432, 3.255, 7.226], [7.655, 4.553, 9.371], [9.144, 2.437, 2.308], [6.463, 1.72, 2.368], [0.369, 0.769, 3.085], [5.084, 6.518, 3.958], [2.473, 9.918, 10.223], [2.76, 6.408, 1.477], [10.437, 3.882, 6.295], [1.146, 6.252, 5.74], [4.739, 4.184, 10.484], [7.095, 7.454, 9.841], [5.979, 8.236, 6.649], [4.489, 3.914, 2.618], [9.592, 1.372, 10.6], [1.778, 2.457, 5.754], [9.529, 9.68, 8.83], [3.283, 1.138, 3.21], [8.677, 10.575, 5.499], [10.263, 8.173, 6.572], [10.444, 9.543, 0.553], [8.22, 6.046, 6.433], [7.314, 0.752, 8.13], [5.184, 5.268, 6.539], [9.673, 5.033, 4.163], [3.072, 4.813, 5.212], [5.222, 7.168, 1.227], [2.091, 1.454, 8.538], [6.9, 4.825, 4.452], [1.612, 6.383, 8.675], [7.642, 7.671, 4.224], [4.913, 2.348, 8.447], [1.534, 1.322, 0.475], [5.037, 9.569, 9.272], [1.895, 3.952, 0.351], [3.392, 8.568, 4.485], [7.133, 10.275, 0.157], [4.512, 6.224, 8.807], [9.853, 6.866, 9.808], [2.012, 9.198, 2.194], [7.137, 4.738, 1.53], [3.097, 8.012, 7.112], [0.96, 10.401, 5.617], [1.115, 9.576, 8.161], [9.843, 4.71, 0.85], [8.278, 2.373, 4.881], [10.518, 3.687, 9.072], [7.044, 2.217, 10.541], [0.076, 8.158, 3.825]], "Sn": [[1.075, 4.41, 4.852], [8.469, 4.141, 5.726], [6.451, 6.658, 5.603], [4.897, 4.336, 4.552], [0.833, 2.817, 7.614], [3.117, 9.625, 8.374], [8.286, 5.839, 10.683], [5.897, 0.754, 9.509], [8.09, 1.022, 1.274], [0.063, 9.593, 2.489], [5.757, 3.188, 1.184]], "Zn": [[4.097, 6.077, 0.013], [1.836, 0.923, 4.401], [9.444, 1.202, 3.998], [0.157, 7.696, 8.353], [5.1, 1.004, 3.596], [7.594, 9.619, 4.144], [5.813, 7.767, 8.484], [8.851, 4.331, 2.551], [2.702, 4.58, 2.057], [4.695, 9.38, 5.658], [5.732, 8.862, 0.422]], "Zr": [[10.052, 10.209, 6.887], [0.51, 0.091, 9.778], [3.614, 7.956, 2.573], [3.002, 5.929, 7.248]]}}, "run_times": ["r²SCAN response to a field in our DFT code, 4 runs (97 atoms): 26 to 31 s each on one H100."]}